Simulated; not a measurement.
{"series": "Capture at the (0/-1) level of Ba on a cation's site, in several hosts", "what_changes": "the host", "about": "These values are gathered from the members' own records, and the series may have further members that aren't given here. A pair of members is compared in the methods that have both. The methods disagree on it if two put it in opposite orders, each by more than any stated margin, and it's otherwise too close to tell if one is within that margin. Signs are counted likewise. A percentage is null where the mean size is within the margin. Agreement between methods doesn't show that they're right.", "quantities": [{"quantity": "the level above the valence band, in eV", "methods_and_checks": ["DFT, in supercells of 120 to 224 sites, with the screened hybrid HSE06, r²SCAN with 1/ε∞ of exact exchange (DD-r²SCAN), the middle-range hybrid HISS and plain r²SCAN. Each has its own band edges and its own curves, along the line between the two charges' minima. A small v is a vacancy. HSE06's levels passed their lab check, missing 55 measured ones, mostly in Si, Ge and GaN, by 0.13 eV on average (10% of the gap), while HISS's and r²SCAN's failed it. HSE06's differences within a host missed by 0.14 eV, nearly their own mean size, its only three in oxides were about 0.4 eV too shallow, and no gate oxide or silicon nitride was checked."], "members": [{"member": "Ba_Zr in monoclinic ZrO₂", "note": "-1 is never the stable charge. Its own record has further notes.", "HSE06": 1.76, "DD-r²SCAN": 1.98, "HISS": 2.35, "r²SCAN": 0.8}, {"member": "Ba_Hf in monoclinic HfO₂", "note": "-1 is never the stable charge. Its own record has further notes.", "HSE06": 1.65, "DD-r²SCAN": 1.96, "HISS": 2.25, "r²SCAN": 0.7}], "agreement": {"margin": 0.03, "all methods": {"on_each_member's_sign": {"agree": 2, "disagree": 0}, "on_each_pair's_order": {"agree": 0, "disagree": 0, "too_close_to_tell": 1}}, "DD-r²SCAN against HSE06": {"on_each_member's_sign": {"agree": 2, "disagree": 0}, "on_each_pair's_order": {"agree": 0, "disagree": 0, "too_close_to_tell": 1}, "mean_difference": 0.265, "mean_absolute_difference_as_percent_of_the_mean_size": 15.5, "mean_absolute_difference_in_changes_between_members_as_percent_of_their_mean_size": 81.8}, "HISS against HSE06": {"on_each_member's_sign": {"agree": 2, "disagree": 0}, "on_each_pair's_order": {"agree": 1, "disagree": 0}, "mean_difference": 0.595, "mean_absolute_difference_as_percent_of_the_mean_size": 34.9, "mean_absolute_difference_in_changes_between_members_as_percent_of_their_mean_size": 9.1}, "r²SCAN against HSE06": {"on_each_member's_sign": {"agree": 2, "disagree": 0}, "on_each_pair's_order": {"agree": 1, "disagree": 0}, "mean_difference": -0.955, "mean_absolute_difference_as_percent_of_the_mean_size": 56.0, "mean_absolute_difference_in_changes_between_members_as_percent_of_their_mean_size": 9.1}}}, {"quantity": "the mean of the two charges' relaxation energies, in eV", "methods_and_checks": ["DFT, in supercells of 120 to 224 sites, with the screened hybrid HSE06, r²SCAN with 1/ε∞ of exact exchange (DD-r²SCAN), the middle-range hybrid HISS and plain r²SCAN. Each has its own band edges and its own curves, along the line between the two charges' minima. A small v is a vacancy. These missed their lab check: 20 in HSE06, mostly in GaN, were too large by 0.17 eV on average (53% of their mean), as an offset and not a factor, though changes within a host were good to 28%."], "members": [{"member": "Ba_Zr in monoclinic ZrO₂", "note": "-1 is never the stable charge. Its own record has further notes. HSE06's, HISS's and r²SCAN's rest on an extended curve. In r²SCAN the relaxation energy of Ba_Zr(0) is from a calculated point that the curves leave out, where the carrier has partly spread.", "HSE06": 3.11, "DD-r²SCAN": 3.14, "HISS": 3.6}, {"member": "Ba_Hf in monoclinic HfO₂", "note": "-1 is never the stable charge. Its own record has further notes. In r²SCAN the relaxation energy of Ba_Hf(0) is from a calculated point that the curves leave out, where the carrier has partly spread.", "HSE06": 3.11, "DD-r²SCAN": 3.25, "HISS": 3.61}]}, {"quantity": "the classical barrier to capturing an electron, in eV, where the level is in the gap and the curves give one under 2.5", "methods_and_checks": ["DFT, in supercells of 120 to 224 sites, with the screened hybrid HSE06, r²SCAN with 1/ε∞ of exact exchange (DD-r²SCAN), the middle-range hybrid HISS and plain r²SCAN. Each has its own band edges and its own curves, along the line between the two charges' minima. A small v is a vacancy. These missed their lab check: half of 16 in HSE06 were 0.12 to 2.3 eV where the measured activation energy is under 0.09, so a high one doesn't show that the real capture is slow."], "members": [{"member": "Ba_Zr in monoclinic ZrO₂", "note": "-1 is never the stable charge. Its own record has further notes. HSE06's, DD-r²SCAN's, HISS's and r²SCAN's rest on an extended curve.", "HSE06": 0.01, "DD-r²SCAN": 0.0, "HISS": 0.02, "r²SCAN": 0.0}, {"member": "Ba_Hf in monoclinic HfO₂", "note": "-1 is never the stable charge. Its own record has further notes. DD-r²SCAN's, HISS's and r²SCAN's rest on an extended curve.", "HSE06": 0.0, "DD-r²SCAN": 0.02, "HISS": 0.0, "r²SCAN": 0.0}], "agreement": {"margin": 0.03, "all methods": {"on_each_member's_sign": {"agree": 0, "disagree": 0, "too_close_to_tell": 2}, "on_each_pair's_order": {"agree": 0, "disagree": 0, "too_close_to_tell": 1}}, "DD-r²SCAN against HSE06": {"on_each_member's_sign": {"agree": 0, "disagree": 0, "too_close_to_tell": 2}, "on_each_pair's_order": {"agree": 0, "disagree": 0, "too_close_to_tell": 1}, "mean_difference": 0.005, "mean_absolute_difference_as_percent_of_the_mean_size": null, "mean_absolute_difference_in_changes_between_members_as_percent_of_their_mean_size": null}, "HISS against HSE06": {"on_each_member's_sign": {"agree": 0, "disagree": 0, "too_close_to_tell": 2}, "on_each_pair's_order": {"agree": 0, "disagree": 0, "too_close_to_tell": 1}, "mean_difference": 0.005, "mean_absolute_difference_as_percent_of_the_mean_size": null, "mean_absolute_difference_in_changes_between_members_as_percent_of_their_mean_size": null}, "r²SCAN against HSE06": {"on_each_member's_sign": {"agree": 0, "disagree": 0, "too_close_to_tell": 2}, "on_each_pair's_order": {"agree": 0, "disagree": 0, "too_close_to_tell": 1}, "mean_difference": -0.005, "mean_absolute_difference_as_percent_of_the_mean_size": null, "mean_absolute_difference_in_changes_between_members_as_percent_of_their_mean_size": null}}}, {"quantity": "the classical barrier to capturing a hole, in eV, where the level is in the gap and the curves give one under 2.5", "methods_and_checks": ["DFT, in supercells of 120 to 224 sites, with the screened hybrid HSE06, r²SCAN with 1/ε∞ of exact exchange (DD-r²SCAN), the middle-range hybrid HISS and plain r²SCAN. Each has its own band edges and its own curves, along the line between the two charges' minima. A small v is a vacancy. These missed their lab check: half of 16 in HSE06 were 0.12 to 2.3 eV where the measured activation energy is under 0.09, so a high one doesn't show that the real capture is slow."], "members": [{"member": "Ba_Zr in monoclinic ZrO₂", "note": "-1 is never the stable charge. Its own record has further notes.", "DD-r²SCAN": 0.05, "HISS": 0.06}, {"member": "Ba_Hf in monoclinic HfO₂", "note": "-1 is never the stable charge. Its own record has further notes.", "DD-r²SCAN": 0.05, "HISS": 0.07}]}]}